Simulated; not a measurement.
{"series": "Permittivity and gap: perovskite SrTiO₃ with n times 1 Ba for Sr, in the lowest arrangement found, as a (110) film clamped to the lattice of SrRuO₃", "what_changes": "the share", "about": "These values are gathered from the members' own records, and the series may have further members that aren't given here. A pair of members is compared in the methods that have both. The methods disagree on it if two put it in opposite orders, each by more than any stated margin, and it's otherwise too close to tell if one is within that margin. Signs are counted likewise. A percentage is null where the mean size is within the margin. Agreement between methods doesn't show that they're right.", "quantities": [{"quantity": "1000 over the static permittivity normal to the film", "methods_and_checks": [{"for": ["n = 0"], "about": "DFT in VASP at 0 K, in small ordered cells, from structures that the learned potential PET-MAD proposed. Each functional has its own relaxations. A ferroelectric cell's permittivity is that of one frozen domain. So a dopant or strain that makes it more polar can lower it here, and yet raise it at room temperature, by bringing the Curie point nearer. No such permittivity has a check against measurements. Of the checks against measurements that bear on such cells, r²SCAN+rVV10 passed 2 and missed 3, as the members' records say. Undoped SrTiO₃ is slightly ferroelectric here in r²SCAN+rVV10 and PBEsol, but not in the LDA, so a change that undoes this can raise its permittivity. The real crystal isn't polar even when cold, because of its ions' quantum motion, which is left out here."}, {"for": ["n = 1 in 4 formula units, Sr₃BaTi₄O₁₂", "n = 3 in 4 formula units, SrBa₃Ti₄O₁₂"], "about": "DFT in VASP at 0 K, in small ordered cells, from structures that the learned potential PET-MAD proposed. Each functional has its own relaxations. A ferroelectric cell's permittivity is that of one frozen domain. So a dopant or strain that makes it more polar can lower it here, and yet raise it at room temperature, by bringing the Curie point nearer. No such permittivity has a check against measurements. Of the checks against measurements that bear on such cells, r²SCAN+rVV10 passed 2 and missed 4, as the members' records say. It missed the check of changes with doping and alloying. A doped cell is one arrangement in one shape of cell, either of which can decide the sign of a change. Undoped SrTiO₃ is slightly ferroelectric here in r²SCAN+rVV10 and PBEsol, but not in the LDA, so a change that undoes this can raise its permittivity. The real crystal isn't polar even when cold, because of its ions' quantum motion, which is left out here."}], "members": [{"member": "n = 0", "note": "By formal charges, its ions' shifts give a polarisation in µC/cm² of 11 in r²SCAN+rVV10, 14.3 in PBEsol and 2.9 in the LDA. Its own record lists a doubt.", "r²SCAN+rVV10": 2.5, "PBEsol": 5.0, "LDA": 0.7}, {"member": "n = 1 in 4 formula units, Sr₃BaTi₄O₁₂", "note": "By formal charges, its ions' shifts give a polarisation in µC/cm² of 13.4 in r²SCAN+rVV10, 15.6 in PBEsol and 8.4 in the LDA. Its own record lists a doubt.", "r²SCAN+rVV10": 8.0, "PBEsol": 9.2, "LDA": 3.8}, {"member": "n = 3 in 4 formula units, SrBa₃Ti₄O₁₂", "note": "By formal charges, its ions' shifts give a polarisation in µC/cm² of 19.1 in r²SCAN+rVV10, 19.3 in PBEsol and 14.1 in the LDA. Its own record lists a doubt.", "r²SCAN+rVV10": 21.6, "PBEsol": 19.5, "LDA": 11.2}], "agreement": {"margin": 0.4, "all methods": {"on_each_member's_sign": {"agree": 3, "disagree": 0}, "on_each_pair's_order": {"agree": 3, "disagree": 0}}, "PBEsol against r²SCAN+rVV10": {"on_each_member's_sign": {"agree": 3, "disagree": 0}, "on_each_pair's_order": {"agree": 3, "disagree": 0}, "mean_difference": 0.533, "mean_absolute_difference_as_percent_of_the_mean_size": 18.1, "mean_absolute_difference_in_changes_between_members_as_percent_of_their_mean_size": 24.1}, "LDA against r²SCAN+rVV10": {"on_each_member's_sign": {"agree": 3, "disagree": 0}, "on_each_pair's_order": {"agree": 3, "disagree": 0}, "mean_difference": -5.47, "mean_absolute_difference_as_percent_of_the_mean_size": 51.1, "mean_absolute_difference_in_changes_between_members_as_percent_of_their_mean_size": 45.0}}}, {"quantity": "1000 over the mean static permittivity", "methods_and_checks": [{"for": ["n = 0"], "about": "DFT in VASP at 0 K, in small ordered cells, from structures that the learned potential PET-MAD proposed. Each functional has its own relaxations. A ferroelectric cell's permittivity is that of one frozen domain. So a dopant or strain that makes it more polar can lower it here, and yet raise it at room temperature, by bringing the Curie point nearer. No such permittivity has a check against measurements. Of the checks against measurements that bear on such cells, r²SCAN+rVV10 passed 2 and missed 3, as the members' records say. Undoped SrTiO₃ is slightly ferroelectric here in r²SCAN+rVV10 and PBEsol, but not in the LDA, so a change that undoes this can raise its permittivity. The real crystal isn't polar even when cold, because of its ions' quantum motion, which is left out here."}, {"for": ["n = 1 in 4 formula units, Sr₃BaTi₄O₁₂", "n = 3 in 4 formula units, SrBa₃Ti₄O₁₂"], "about": "DFT in VASP at 0 K, in small ordered cells, from structures that the learned potential PET-MAD proposed. Each functional has its own relaxations. A ferroelectric cell's permittivity is that of one frozen domain. So a dopant or strain that makes it more polar can lower it here, and yet raise it at room temperature, by bringing the Curie point nearer. No such permittivity has a check against measurements. Of the checks against measurements that bear on such cells, r²SCAN+rVV10 passed 2 and missed 4, as the members' records say. It missed the check of changes with doping and alloying. A doped cell is one arrangement in one shape of cell, either of which can decide the sign of a change. Undoped SrTiO₃ is slightly ferroelectric here in r²SCAN+rVV10 and PBEsol, but not in the LDA, so a change that undoes this can raise its permittivity. The real crystal isn't polar even when cold, because of its ions' quantum motion, which is left out here."}], "members": [{"member": "n = 0", "note": "By formal charges, its ions' shifts give a polarisation in µC/cm² of 11 in r²SCAN+rVV10, 14.3 in PBEsol and 2.9 in the LDA. Its own record lists a doubt.", "r²SCAN+rVV10": 2.5, "PBEsol": 4.4, "LDA": 1.0}, {"member": "n = 1 in 4 formula units, Sr₃BaTi₄O₁₂", "note": "By formal charges, its ions' shifts give a polarisation in µC/cm² of 13.4 in r²SCAN+rVV10, 15.6 in PBEsol and 8.4 in the LDA. Its own record lists a doubt.", "r²SCAN+rVV10": 3.3, "PBEsol": 4.0, "LDA": 2.3}, {"member": "n = 3 in 4 formula units, SrBa₃Ti₄O₁₂", "note": "By formal charges, its ions' shifts give a polarisation in µC/cm² of 19.1 in r²SCAN+rVV10, 19.3 in PBEsol and 14.1 in the LDA. Its own record lists a doubt.", "r²SCAN+rVV10": 8.6, "PBEsol": 8.1, "LDA": 8.2}], "agreement": {"margin": 0.3, "all methods": {"on_each_member's_sign": {"agree": 3, "disagree": 0}, "on_each_pair's_order": {"agree": 2, "disagree": 1}}, "PBEsol against r²SCAN+rVV10": {"on_each_member's_sign": {"agree": 3, "disagree": 0}, "on_each_pair's_order": {"agree": 2, "disagree": 1}, "mean_difference": 0.7, "mean_absolute_difference_as_percent_of_the_mean_size": 21.5, "mean_absolute_difference_in_changes_between_members_as_percent_of_their_mean_size": 39.3}, "LDA against r²SCAN+rVV10": {"on_each_member's_sign": {"agree": 3, "disagree": 0}, "on_each_pair's_order": {"agree": 3, "disagree": 0}, "mean_difference": -0.967, "mean_absolute_difference_as_percent_of_the_mean_size": 20.1, "mean_absolute_difference_in_changes_between_members_as_percent_of_their_mean_size": 18.0}}}, {"quantity": "the permittivity between fields of ±1 MV/cm normal to the film", "methods_and_checks": [{"for": ["n = 0"], "about": "DFT in VASP at 0 K, in small ordered cells, from structures that the learned potential PET-MAD proposed. Each functional has its own relaxations. Of the checks against measurements that bear on such cells, r²SCAN+rVV10 passed none and missed 1, as the members' records say."}, {"for": ["n = 1 in 4 formula units, Sr₃BaTi₄O₁₂", "n = 3 in 4 formula units, SrBa₃Ti₄O₁₂"], "about": "DFT in VASP at 0 K, in small ordered cells, from structures that the learned potential PET-MAD proposed. Each functional has its own relaxations. Of the checks against measurements that bear on such cells, r²SCAN+rVV10 passed none and missed 1, as the members' records say. A doped cell is one arrangement in one shape of cell, either of which can decide the sign of a change."}], "members": [{"member": "n = 0", "note": "The field switches it in every functional. Its own record lists a doubt.", "r²SCAN+rVV10": 278.0, "PBEsol": 304.0, "LDA": 245.0}, {"member": "n = 1 in 4 formula units, Sr₃BaTi₄O₁₂", "note": "The field switches it in every functional. Its own record lists a doubt.", "r²SCAN+rVV10": 318.0, "PBEsol": 342.0, "LDA": 286.0}, {"member": "n = 3 in 4 formula units, SrBa₃Ti₄O₁₂", "note": "The field switches it in the LDA. Its own record lists a doubt.", "r²SCAN+rVV10": 47.7, "PBEsol": 53.3, "LDA": 328.0}], "agreement": {"margin": 8.6, "all methods": {"on_each_member's_sign": {"agree": 3, "disagree": 0}, "on_each_pair's_order": {"agree": 1, "disagree": 2}}, "PBEsol against r²SCAN+rVV10": {"on_each_member's_sign": {"agree": 3, "disagree": 0}, "on_each_pair's_order": {"agree": 3, "disagree": 0}, "mean_difference": 18.5, "mean_absolute_difference_as_percent_of_the_mean_size": 8.6, "mean_absolute_difference_in_changes_between_members_as_percent_of_their_mean_size": 7.5}, "LDA against r²SCAN+rVV10": {"on_each_member's_sign": {"agree": 3, "disagree": 0}, "on_each_pair's_order": {"agree": 1, "disagree": 2}, "mean_difference": 71.8, "mean_absolute_difference_as_percent_of_the_mean_size": 53.6, "mean_absolute_difference_in_changes_between_members_as_percent_of_their_mean_size": 115.9}}}, {"quantity": "the gap, in eV", "methods_and_checks": [{"for": ["n = 0"], "about": "DFT in VASP at 0 K, in small ordered cells, from structures that the learned potential PET-MAD proposed. Each functional has its own relaxations, but for the hybrids and any G₀W₀, which are on the r²SCAN+rVV10 structures. Of the checks against measurements that bear on such cells, HSE06 passed 1 and missed none, as the members' records say."}, {"for": ["n = 1 in 4 formula units, Sr₃BaTi₄O₁₂", "n = 3 in 4 formula units, SrBa₃Ti₄O₁₂"], "about": "DFT in VASP at 0 K, in small ordered cells, from structures that the learned potential PET-MAD proposed. Each functional has its own relaxations, but for the hybrids and any G₀W₀, which are on the r²SCAN+rVV10 structures. Of the checks against measurements that bear on such cells, HSE06 passed 1 and missed none, as the members' records say. A doped cell is one arrangement in one shape of cell, either of which can decide the sign of a change."}], "members": [{"member": "n = 0", "note": "Its own record lists a doubt.", "r²SCAN+rVV10": 2.39, "PBEsol": 2.12, "LDA": 1.98, "HSE06": 3.51, "dielectric-dependent hybrid": 3.45}, {"member": "n = 1 in 4 formula units, Sr₃BaTi₄O₁₂", "note": "Its own record lists a doubt.", "r²SCAN+rVV10": 2.36, "PBEsol": 1.98, "LDA": 1.88, "HSE06": 3.47, "dielectric-dependent hybrid": 3.4}, {"member": "n = 3 in 4 formula units, SrBa₃Ti₄O₁₂", "note": "Its own record lists a doubt.", "r²SCAN+rVV10": 2.41, "PBEsol": 2.01, "LDA": 1.89, "HSE06": 3.52, "dielectric-dependent hybrid": 3.47}], "agreement": {"margin": 0.02, "all methods": {"on_each_member's_sign": {"agree": 3, "disagree": 0}, "on_each_pair's_order": {"agree": 1, "disagree": 0, "too_close_to_tell": 2}}, "PBEsol against r²SCAN+rVV10": {"on_each_member's_sign": {"agree": 3, "disagree": 0}, "on_each_pair's_order": {"agree": 2, "disagree": 0, "too_close_to_tell": 1}, "mean_difference": -0.35, "mean_absolute_difference_as_percent_of_the_mean_size": 14.7, "mean_absolute_difference_in_changes_between_members_as_percent_of_their_mean_size": 260.0}, "LDA against r²SCAN+rVV10": {"on_each_member's_sign": {"agree": 3, "disagree": 0}, "on_each_pair's_order": {"agree": 1, "disagree": 0, "too_close_to_tell": 2}, "mean_difference": -0.47, "mean_absolute_difference_as_percent_of_the_mean_size": 19.7, "mean_absolute_difference_in_changes_between_members_as_percent_of_their_mean_size": 220.0}, "HSE06 against r²SCAN+rVV10": {"on_each_member's_sign": {"agree": 3, "disagree": 0}, "on_each_pair's_order": {"agree": 2, "disagree": 0, "too_close_to_tell": 1}, "mean_difference": 1.11, "mean_absolute_difference_as_percent_of_the_mean_size": 46.6, "mean_absolute_difference_in_changes_between_members_as_percent_of_their_mean_size": 20.0}, "dielectric-dependent hybrid against r²SCAN+rVV10": {"on_each_member's_sign": {"agree": 3, "disagree": 0}, "on_each_pair's_order": {"agree": 2, "disagree": 0, "too_close_to_tell": 1}, "mean_difference": 1.05, "mean_absolute_difference_as_percent_of_the_mean_size": 44.1, "mean_absolute_difference_in_changes_between_members_as_percent_of_their_mean_size": 40.0}}}]}